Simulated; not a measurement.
{"formula": "CdSe", "space_group": "P4_2/mnm", "property": "spin–orbit splittings at the band edges", "method": {"name": "r²SCAN with spin–orbit coupling", "program": "dft", "known_error": "In our tests on 11 semiconductors with no atom heavier than tellurium, r²SCAN's split-off energies were typically 5% under the measured ones (in Carrier and Wei, arXiv:cond-mat/0403409), while its gaps are usually too narrow, and its spin splittings have had only one test against measurement (Sakano et al., arXiv:1205.3005)."}, "notes": ["The bands, and so the gap, were made self-consistent with spin–orbit coupling, with no atom moved.", "The crystal has an inversion, which with time reversal keeps every level twofold, so no band's spins are split.", "The remaining notes are on the crystal's structure and ground state.", "The gap in r²SCAN+rVV10 is typically 20 to 30% too narrow, by our tests."], "caution": "Some of these results are doubtful; see the notes after them.", "structure": {"cell": {"a": 7.388, "c": 4.371}, "sites": [["Cd", "4f", 0.1769, 0.1769, 0], ["Se", "4g", 0.1857, 0.8143, 0]], "relaxed_in": "r²SCAN+rVV10", "starting_structure": "a calculated one from the Alexandria database"}, "values": {"r²SCAN_gap_without_the_coupling_eV": 1.24, "r²SCAN_gap_with_the_coupling_eV": 1.12, "valence_top_at": "Γ", "conduction_bottom_at": "Γ", "valence_spin_splitting_meV": 0, "valence_spin_splitting_coefficient_α_eV_Å": 0, "conduction_spin_splitting_meV": 0, "conduction_spin_splitting_coefficient_α_eV_Å": 0}, "measured": ["Measured on CdSe (P63mc): band gap 1.74 eV (300 K).", "Measured on CdSe (P63mc): band gap 1.8 eV (0 K).", "Measured on CdSe (phase not stated): band gap 1.74 eV (direct, approximate)."], "ground_state": {"method": "r²SCAN+rVV10", "program": "dft", "energy_above_hull_meV_per_atom": 48, "magnetic_order": "none"}, "notes_on_the_results": {"notes": ["Without the coupling, the valence edge at Γ has three levels within 38 meV. With it, the second pair of levels there lies 37 meV lower than the first, and the third 310 meV lower. The closest fit to one threefold level has a split-off energy of 290 meV. That doesn't count as a value, since without the coupling another level lies only 172 meV beyond them, and may be among those pairs.", "Without the coupling, the conduction edge isn't a threefold level that lies clear of the other bands, so it gets no split-off energy.", "The remaining notes are on the crystal's structure and ground state.", "The crystal lies 48 meV per atom above another structure of this formula, a measured one (COD 9016056) in space group P6_3mc."]}, "run_times": {"this_property": ["r²SCAN single point, 2 runs (8 atoms): 6 s (54 k-points) and 12 s (160 k-points) on 4 vCPUs (AMD EPYC).", "r²SCAN single point with band energies, 2 runs (8 atoms, 54 k-points): 9 s (bands at 3 k-points) and 14 s (bands at 46 k-points) on 4 vCPUs (AMD EPYC).", "r²SCAN+SOC single point with band energies (8 atoms, 54 k-points, with a search for the band edges over many further k-points): 13 s on 16 vCPUs (AMD EPYC).", "Together these used 6.2 vCPU-minutes."]}}